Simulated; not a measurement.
{"formula": "Fe2Sn(PO4)3", "space_group": "R-3c", "property": "altermagnetism and spin splitting", "method": {"name": "r²SCAN+U (U = 2.5 eV on Fe)", "program": "dft", "known_error": "Its classing of a given order agreed with a second analysis for all 137 antiferromagnets in our tests, and r²SCAN overstated the largest splitting by 40% in the one metal that we set against photoemission (Yang et al., arXiv:2405.12575)."}, "notes": ["In the calculated order, spins are opposed in all of the Fe–Fe pairs at 4.33 Å and in none at 5.03 Å. The real crystal's pattern can be another.", "The splittings leave out spin–orbit coupling, and are between each band and the same band of the other spin at its k-point. A mean splitting is over a mesh of 251 k-points that is skewed to keep off the planes where symmetry allows no splitting. Bands are paired in order of energy, which understates a splitting where they cross.", "The remaining notes are on the crystal's structure and ground state.", "In our tests on oxides, the gap in r²SCAN with a U missed measured ones by 0.5 eV on average, and was about as often too wide as too narrow.", "r²SCAN+U can choose the wrong magnetic order, or give one to a crystal that really has none."], "structure": {"cell": {"a": 8.605, "c": 21.36}, "sites": [["Fe", "12c", 0, 0, 0.1486], ["Sn", "6b", 0, 0, 0], ["P", "18e", 0.2931, 0, 0.25], ["O", "36f", 0.0001, 0.1976, 0.1905], ["O", "36f", 0.017, 0.1822, 0.9204]], "relaxed_in": "r²SCAN+U (U = 2.5 eV on Fe)", "starting_structure": "a calculated one from the Alexandria database"}, "values": {"is_altermagnet": true, "largest_spin_moment_within_a_sphere_μB": 3.99, "wave_type": "g", "mean_splitting_in_the_top_1_eV_of_filled_states_eV": 0.001, "mean_splitting_in_the_bottom_1_eV_of_empty_states_eV": 0.004, "largest_splitting_in_those_filled_states_eV": 0.002, "is_clearly_below_other_sorts_of_order": true, "best_other_order_less_best_altermagnet_meV_per_magnetic_atom": 15}, "ground_state": {"method": "r²SCAN+U", "program": "dft", "energy_above_hull_meV_per_atom": 101, "magnetic_order": "antiferromagnetic"}, "notes_on_the_results": {"notes": ["It is an altermagnet, of g-wave type. No translation or inversion takes one spin's atoms to the other's, but a twofold rotation does. So the two spins' bands are split, with a sign that changes across four surfaces through Γ. Of the orders that were searched, the best that isn't an altermagnet lies 15 meV per Fe higher. That compares the best order of each sort on the structure and k-points of the search's rougher runs, and so leaves out what each gains by relaxing. An order that alternates from cell to cell is no altermagnet. For each of the 3 distinct ways to double the cell, the one that is most like this order was also run, with no atom moved from this order's own relaxed structure. The lowest of those, which alternates across the (001) planes, lies 23 meV per Fe higher. The energy that is given for the best other order counts the lowest of the doubled cells too."]}, "run_times": {"this_property": ["r²SCAN+U single point with band energies (36 atoms, 108 k-points, bands at 125 k-points, spin-polarised): 49 s on 16 vCPUs (AMD EPYC).", "r²SCAN+U single point, 4 runs (spin-polarised): from 20 s (36 atoms, 4×4×4 k-mesh) to 42 s (72 atoms, 32 k-points) on 16 vCPUs (AMD EPYC), summing to 2.2 min.", "Together these used 49 vCPU-minutes."]}}